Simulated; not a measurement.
{"formula": "La2Rh5As2", "space_group": "P4/mmm", "property": "optical response and colour of a metal", "method": {"name": "r²SCAN", "program": "dft", "known_error": "In our tests on 21 metals, its reflectance near 633 nm missed the measured one by 4 percentage points in the median, but by 19 to 28 in copper, TiN and AuAl₂, and in an earlier test by 38 in VN."}, "notes": ["The spectrum is that of independent particles, without local fields or spin–orbit coupling. The free electrons' damping isn't calculated, but taken as 0.1 eV. The transitions between bands are smeared by 0.1 eV, and their lifetimes, which would smooth peaks and dips, are left out.", "A reflectance is a flat surface's at normal incidence, and the colour is that of its mirror reflection in daylight. They and ε are means over polarisations. The film is free-standing and has that mean ε, and the sunlight is AM1.5G. The sphere is far smaller than the wavelength, and a value for a range is a mean over photon energy.", "r²SCAN misplaces the f levels of La, so the transitions from or to them are unreliable.", "The lowest plasmon is taken as the first energy at which ε₁ rises through zero with an ε₂ under 2, or under 5 if that zero is sharp. The strongest peak of energy loss can lie far higher. Over 8 eV ε₁ often grazes zero, so the plasmon can be many eV wide, and another zero could have counted. Its energy hasn't been tested against measurement."], "structure": {"cell": {"a": 4.273, "c": 9.054}, "sites": [["La", "1a", 0, 0, 0], ["La", "1b", 0, 0, 0.5], ["Rh", "1c", 0.5, 0.5, 0], ["Rh", "4i", 0, 0.5, 0.2321], ["As", "2h", 0.5, 0.5, 0.3451]], "relaxed_in": "r²SCAN", "starting_structure": "a calculated one from the Alexandria database"}, "values": {"unscreened_plasma_energy_of_free_electrons_eV": 3.27, "least_unscreened_plasma_energy_over_polarisations_eV": 3.07, "polarisation_of_plasmon_and_onset": "none, as they are those of the mean ε", "lowest_plasmon_eV": 12.57, "interband_onset_eV": null, "reflectance_percent": {"450 nm": 45, "550 nm": 52, "633 nm": 57, "650 nm": 58}, "permittivity_at_633_nm": {"ε1": -4.5, "ε2": 18}, "interband_ε2": {"0.5 eV": 43, "0.75 eV": 60, "1 eV": 51, "1.25 eV": 44, "1.5 eV": 29, "2 eV": 17, "3 eV": 11, "5 eV": 7.3}, "plasmonic_quality_−ε1/ε2_at_633_nm": 0.26, "colour_CIELAB": {"L*": 78, "a*": 1, "b*": 7, "C*": 7}, "sunlight_absorbed_by_an_opaque_piece_percent": 41, "daylight_through_a_10_nm_film_percent": 28, "width_of_hyperbolic_range_eV": 0.0, "absorption_of_a_small_sphere_in_water_um2_per_um3": {"400 to 700 nm": 19, "700 to 1350 nm": 4.3}, "mean_interband_ε2_from_800_to_2500_nm": 47}, "ground_state": {"method": "r²SCAN", "program": "dft", "energy_above_hull_meV_per_atom": 55, "magnetic_order": "none"}, "notes_on_the_results": {"notes": ["The free electrons' plasma energy is 3.27 eV (3.4 across c and 3.1 along c). The mean ε₁ first rises through zero at 0.39 eV, but with an ε₂ of 54 that is too damped to count as a plasmon. The lowest zero that is sharp, or has little loss, is the plasmon at 12.57 eV.", "Up to 8 eV, the mean ε₂ of the transitions between bands has local peaks of 62 at 0.8 eV and 11 at 5.5 eV. It is already over 1 at 0.3 eV, the lowest energy that is looked at, so no onset is given. A clear window, in which it stays under 1 just above the plasmon, is looked for only where the plasmon lies under 5 eV.", "At 633 nm, depending on the polarisation, it reflects 60% across c and 52% along c, a contrast of 8 points.", "Between 0.5 and 5 eV, a small sphere of it in water absorbs with its most prominent peak at 4.76 eV, where its cross-section for each volume is 52 μm² per μm³ and ε is −0.13 + 6.9i for the polarisation that absorbs most. The sphere's plasmon needs ε₁ near −3.5 and a small ε₂.", "From 5.54 eV to 6.26 eV, ε₁ is negative for one polarisation and positive for another, and that is the widest of several such stretches. But to count as hyperbolic it has to be larger in size than ε₂ in both, and no such range is 0.05 eV wide. Within that stretch it comes nearest at 5.62 eV, where ε is 0.73 + 9.1i across c and −1.2 + 13i along c."]}, "run_times": {"this_property": ["r²SCAN single point with independent-particle optics (9 atoms, 384 k-points, 192-point k-mesh for the optics, 167 bands, k·p interpolation between the k-points): 3.2 min on 4 vCPUs (Intel Xeon)."]}}